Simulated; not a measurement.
{"formula": "AcSeS", "space_group": "P2_1/c", "property": "electric field gradients and quadrupole couplings", "method": {"name": "r²SCAN+rVV10", "program": "dft", "known_error": "In our tests on 74 crystals, 83 quadrupole couplings of various elements lay typically 10% from the measured ones, and within 25% four times in five, though small ones can be far off."}, "notes": ["The gradients are for atoms at rest. Vzz is the tensor's principal value of largest size. A coupling is the size of eQVzz/h, for the isotope's tabulated quadrupole moment Q (Stone, IAEA, INDC(NDS)-0833, 2021).", "We haven't compared a gradient at Ac with measurement, so the known error doesn't cover it.", "The values leave out spin–orbit coupling."], "caution": "The crystal's structure or ground state is in some doubt; see the notes after the results.", "structure": {"cell": {"a": 8.655, "b": 4.292, "c": 8.569, "beta": 89.97}, "sites": [["Ac", "4e", 0.215, 0.218, 0.3719], ["Se", "4e", 0.4983, 0.6738, 0.3845], ["S", "4e", 0.1341, 0.7409, 0.1254]], "relaxed_in": "r²SCAN+rVV10", "starting_structure": "a guess, made by putting other elements into another crystal's structure, and relaxing or resizing it with learned potentials"}, "values": {"sites": {"Ac": {"Vzz_1e21_V_per_m2": -12.3, "asymmetry": 0.56}, "Se": {"Vzz_1e21_V_per_m2": 46.8, "asymmetry": 0.07}, "S": {"Vzz_1e21_V_per_m2": -2.89, "asymmetry": 0.69, "Vzz_axis": "along a (towards a neighbouring Ac)", "isotope": "33S", "quadrupole_coupling_size_MHz": 4.86, "highest_NQR_line_MHz": 2.61}}}, "ground_state": {"method": "r²SCAN+rVV10", "program": "dft", "energy_above_hull_meV_per_atom": 0, "magnetic_order": "none"}, "notes_on_the_results": {"notes": ["By Löwdin's projections, S's p orbital along the axis of Vzz holds 1.58 electrons, and the two across it 1.53 each on average. These counts move charge from anions to cations, so they compare only between sites with like neighbours, and to about 0.03 electron. In our tests an imbalance of under 0.2 electron followed the gradient poorly.", "The remaining notes are on the crystal's structure and ground state.", "In r²SCAN+rVV10, a gap as narrow as this crystal's is often half the real one, or less."]}, "run_times": {"this_property": ["r²SCAN+rVV10 single point with electric field gradients (12 atoms, 108 k-points): 24 s on 16 vCPUs (Intel Xeon).", "r²SCAN+rVV10 single point (12 atoms, 108 k-points): 11 s on 16 vCPUs (AMD EPYC).", "Together these used 9.3 vCPU-minutes."]}}